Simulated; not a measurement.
{"formula": "AcRhPuO6", "space_group": "P312", "property": "electric field gradients and quadrupole couplings", "method": {"name": "r²SCAN+U (U = 1 eV on Pu)", "program": "dft", "known_error": "In our tests on 74 crystals, none a known magnet or with a U, 83 quadrupole couplings lay typically 10% from the measured ones, but small ones can be far off, and in four salts with nearly degenerate d orbitals Fe's Mössbauer splittings were mostly 1.6 to 3 times too large."}, "notes": ["The gradients are for atoms at rest. Vzz is the tensor's principal value of largest size. A coupling is the size of eQVzz/h, for the isotope's tabulated quadrupole moment Q (Stone, IAEA, INDC(NDS)-0833, 2021).", "Spin–orbit coupling is left out, which can move the gradients at and beside Pu. In our tests it moved some heavy elements' by next to nothing, and Bi's in Bi₂Se₃ by over half.", "We haven't compared a gradient at Ac with measurement, so the known error doesn't cover it.", "The gradients are those of the magnetic state, whose order, uneven filling of the orbitals or slight distortion can give a site a gradient or an asymmetry that the structure's symmetry forbids. Where it makes a site's atoms differ, the largest is given. An NQR line leaves out the hyperfine field of that order, which would split it.", "The remaining notes are on the crystal's structure and ground state.", "With spin–orbit coupling a gap in r²SCAN+U is usually too narrow, so it needn't be nearer the real one than the gap without.", "r²SCAN+U can choose the wrong magnetic order, or give one to a crystal that really has none."], "caution": "The crystal's structure or ground state is in some doubt; see the notes after the results.", "structure": {"cell": {"a": 5.293, "c": 5.616}, "sites": [["Rh", "1a", 0, 0, 0], ["Ac", "1d", "1/3", "2/3", 0.5], ["Pu", "1e", "2/3", "1/3", 0], ["O", "6l", 0.3219, 0.021, 0.7917]], "relaxed_in": "r²SCAN+U (U = 1 eV on Pu)", "starting_structure": "a calculated one from the Alexandria database"}, "values": {"sites": {"Rh": {"Vzz_1e21_V_per_m2": -3.97, "asymmetry": 0.0}, "Ac": {"Vzz_1e21_V_per_m2": -40.0, "asymmetry": 0.0}, "Pu": {"Vzz_1e21_V_per_m2": null}, "O": {"Vzz_1e21_V_per_m2": 6.78, "asymmetry": 0.79, "Vzz_axis": "at 18° to its shortest bond (to Rh)", "isotope": "17O", "quadrupole_coupling_size_MHz": 4.2, "highest_NQR_line_MHz": 1.15}}}, "ground_state": {"method": "r²SCAN+U", "program": "dft", "energy_above_hull_meV_per_atom": 114, "magnetic_order": "ferromagnetic", "kind_of_order_is_decided_in_this_method": false}, "notes_on_the_results": {"notes": ["In 10²¹ V/m², Vzz comes out as +22.2 (asymmetry 0.00) at Pu. That isn't given as a value, since the f shell may be partly filled, and this calculation can't be relied on for which of its orbitals are filled.", "By Löwdin's projections, O's p orbital along the axis of Vzz holds 1.49 electrons, and the two across it 1.63 each on average. These counts move charge from anions to cations, so they compare only between sites with like neighbours, and to about 0.03 electron. In our tests an imbalance of under 0.2 electron followed the gradient poorly.", "The remaining notes are on the crystal's structure and ground state.", "The ground state's moments on plutonium are the spins alone, without the orbital moments that spin–orbit coupling brings. The real moments on plutonium, and their order, may be quite different, or they may vanish.", "The magnetic order is undecided, since the lowest states are too close to rank with confidence.", "The gap depends on the order: in r²SCAN+U and on the same k-points, another state, with opposed spins and no net moment, has a gap that is 0.11 eV wider.", "The electrons with a U may settle in several states, and this is the lowest that a search found in this cell."]}, "run_times": {"this_property": ["r²SCAN+U single point with electric field gradients (9 atoms, 392 k-points, spin-polarised): 90 s on 4 vCPUs (Intel Xeon).", "r²SCAN+U single point (9 atoms, 392 k-points, spin-polarised): 97 s on 4 vCPUs (Intel Xeon).", "Together these used 12 vCPU-minutes."]}}